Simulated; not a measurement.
{"formula": "CoMoO3(SeO3)·H2O", "space_group": "P-1", "property": "band gap", "method": {"name": "HSE06, without phonons or spin–orbit coupling", "program": "dft", "known_error": "In our tests on 44 magnetic insulators of 3d metals, HSE06 missed the measured gap, mostly an edge of absorption, by 0.7 eV on average, and was usually too wide."}, "notes": ["Whether the gap is direct is judged in the zone of the magnetic cell, which is twice as large as the crystal's primitive cell and folds its bands.", "Excitations within a partly filled d shell can absorb light far below this gap.", "The remaining notes are on the crystal's structure and ground state.", "r²SCAN+U can choose the wrong magnetic order, or give one to a crystal that really has none."], "values": {"band_gap_eV": 3.35, "gap_type": "indirect", "least_direct_gap_eV": 3.39, "sizes_of_the_largest_moments_within_atomic_spheres_μB": {"Co": 2.64}}, "structure": {"cell": {"a": 4.973, "b": 6.623, "c": 8.876, "alpha": 91.04, "beta": 97.75, "gamma": 110.07}, "sites": [["Co", "1a", 0, 0, 0], ["Co", "1h", 0.5, 0.5, 0.5], ["Mo", "2i", 0.2056, 0.9052, 0.6056], ["H", "2i", 0.384, 0.3644, 0.1366], ["H", "2i", 0.4624, 0.7411, 0.9809], ["Se", "2i", 0.1405, 0.6885, 0.2415], ["O", "2i", 0.1459, 0.9583, 0.7864], ["O", "2i", 0.1636, 0.1897, 0.5104], ["O", "2i", 0.2152, 0.7838, 0.0735], ["O", "2i", 0.2688, 0.6619, 0.6048], ["O", "2i", 0.3341, 0.5261, 0.2776], ["O", "2i", 0.3572, 0.2559, 0.0541], ["O", "2i", 0.3677, 0.9145, 0.3712]], "relaxed_in": "r²SCAN+U (U = 2.3 eV on Co and 2.7 eV on Mo)", "starting_structure": "a calculated one from the Materials Project"}, "ground_state": {"method": "r²SCAN+U", "program": "dft", "energy_above_hull_meV_per_atom": 0, "band_gap_eV": 2.69, "magnetic_order": "antiferromagnetic"}, "run_times": {"this_property": ["HSE06 single point with band energies (48 atoms, 20 k-points, bands at 8 k-points, spin-polarised): 3.4 min on 32 vCPUs (AMD EPYC)."]}}